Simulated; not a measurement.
{"formula": "C15H17NO2S", "space_group": "P2_1", "property": "orbital make-up of the electronic states", "method": {"name": "r²SCAN+rVV10, with Löwdin's projections of the states", "program": "our DFT code", "known_error": "In our tests on 61 crystals, our DFT code and VASP agreed within 0.05 eV on a centre and 1 point on a share nine times in ten, but another choice of orbitals often changes a share by 10 to 60% of itself, and typically moves a centre by 0.1 eV, or by 0.3 for an early metal's d and 0.7 for a metal's p."}, "notes": ["Our DFT code projects the states on free atoms' orbitals, made orthogonal by Löwdin's method, and our own script averages over energy, so counts and shares are approximate.", "A shell's centre is the mean energy of the middle 80% of its filled states, over all its element's atoms, and its marks are the means around their 10% and 90% points. Its count includes its share of the bonds, so a formally empty shell has one too.", "What a shell has below the lowest energy that is counted, as in the 2s bands of N, O and F, is left out, so its count can be short.", "Energies are from the valence-band top, and states are counted down to −12 eV. A shell may have gaps between its marks, so its centre is a mean and needn't be a level. Weight in a distant band can pull a mark far out, and the centre too.", "The shares of the highest filled and the lowest empty state are means over any states that are degenerate with them. Those within 0.3 eV can differ, since a flatter band nearby can outweigh that state.", "The rest of the states lies in shells that aren't named, such as most elements' outer s, or in no orbital, as between the atoms.", "The remaining notes are on the crystal's structure and ground state.", "In a crystal of molecules, the gap in r²SCAN+rVV10 was typically 35 to 45% narrower than by G₀W₀ in our tests."], "values": {"filled_shells": {"C 2p": {"electrons_per_atom": 2.9, "centre_eV": -4.28, "lower_mark_eV": -8.7, "upper_mark_eV": -0.7}, "H 1s": {"electrons_per_atom": 0.7, "centre_eV": -5.17, "lower_mark_eV": -9.8, "upper_mark_eV": -2.4}, "O 2p": {"electrons_per_atom": 4.8, "centre_eV": -3.39, "lower_mark_eV": -7.0, "upper_mark_eV": -1.9}, "N 2p": {"electrons_per_atom": 3.9, "centre_eV": -4.62, "lower_mark_eV": -9.7, "upper_mark_eV": -0.9}, "S 3p": {"electrons_per_atom": 1.5, "centre_eV": -7.09, "lower_mark_eV": -9.7, "upper_mark_eV": -4.0}}, "shares_within_0.3_eV_of_the_valence_band_top_percent": {"C 2p": 87, "H 1s": 7, "N 2p": 4, "O 2p": 1, "the rest": 1}, "shares_within_0.3_eV_of_the_conduction_band_bottom_percent": {"C 2p": 79, "S 3p": 4, "H 1s": 4, "O 2p": 3, "N 2p": 2, "the rest": 7}, "shares_of_the_highest_filled_state_percent": {"C 2p": 88, "H 1s": 7, "N 2p": 3, "O 2p": 1, "the rest": 1}, "shares_of_the_lowest_empty_state_percent": {"C 2p": 79, "S 3p": 4, "H 1s": 4, "O 2p": 3, "N 2p": 2, "the rest": 8}}, "structure": {"cell": {"a": 9.299, "b": 5.821, "c": 12.171, "beta": 95.69}, "sites": [["C", "2a", 0.0373, 0, 0.2102], ["C", "2a", 0.0386, 0.7906, 0.1543], ["C", "2a", 0.0856, 0.2234, 0.9122], ["C", "2a", 0.085, 0.6379, 0.7978], ["C", "2a", 0.1188, 0.2008, 0.5899], ["C", "2a", 0.1706, 0.6422, 0.1675], ["C", "2a", 0.208, 0.5655, 0.8629], ["C", "2a", 0.209, 0.3585, 0.9208], ["C", "2a", 0.2232, 0.1387, 0.5084], ["C", "2a", 0.2617, 0.2955, 0.4298], ["C", "2a", 0.2866, 0.9209, 0.5101], ["C", "2a", 0.36, 0.238, 0.3552], ["C", "2a", 0.3844, 0.8627, 0.4356], ["C", "2a", 0.4219, 0.0204, 0.3571], ["C", "2a", 0.468, 0.454, 0.7199], ["H", "2a", 0.0258, 0.0848, 0.5836], ["H", "2a", 0.0862, 0.061, 0.9562], ["H", "2a", 0.0867, 0.7986, 0.753], ["H", "2a", 0.1325, 0.0531, 0.2626], ["H", "2a", 0.0779, 0.3754, 0.5774], ["H", "2a", 0.1437, 0.4607, 0.1564], ["H", "2a", 0.1697, 0.1869, 0.6746], ["H", "2a", 0.2286, 0.6672, 0.249], ["H", "2a", 0.2448, 0.686, 0.1063], ["H", "2a", 0.214, 0.4658, 0.4269], ["H", "2a", 0.2593, 0.7969, 0.5713], ["H", "2a", 0.3061, 0.3021, 0.9703], ["H", "2a", 0.3887, 0.3617, 0.2944], ["H", "2a", 0.36, 0.5023, 0.6827], ["H", "2a", 0.4336, 0.6934, 0.4389], ["H", "2a", 0.465, 0.9606, 0.1082], ["H", "2a", 0.4649, 0.2677, 0.7305], ["O", "2a", 0.3435, 0.9132, 0.7892], ["O", "2a", 0.4139, 0.7836, 0.9824], ["N", "2a", 0.493, 0.5635, 0.8288], ["S", "2a", 0.368, 0.7302, 0.8683]], "relaxed_in": "r²SCAN+rVV10", "starting_structure": "a measured one from the Crystallography Open Database"}, "ground_state": {"method": "r²SCAN+rVV10", "program": "our DFT code", "energy_above_hull_meV_per_atom": 168, "magnetic_order": "none"}, "run_times": {"this_property": ["Our DFT code, r²SCAN+rVV10 single point with density of states (72 atoms, 45 k-points, 300-point k-mesh for the density of states): 5.9 min on 16 vCPUs (Intel Xeon)."]}}